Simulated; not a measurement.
{"formula": "RbTlCu2Se2", "space_group": "Cmcm", "property": "orbital make-up of the electronic states", "method": {"name": "r²SCAN+rVV10, with Löwdin's projections of the states", "program": "our DFT code", "known_error": "In our tests on 61 crystals, our DFT code and VASP agreed within 0.05 eV on a centre and 1 point on a share nine times in ten, but another choice of orbitals often changes a share by 10 to 60% of itself, and typically moves a centre by 0.1 eV, or by 0.3 for an early metal's d and 0.7 for a metal's p."}, "notes": ["Our DFT code projects the states on free atoms' orbitals, made orthogonal by Löwdin's method, and our own script averages over energy, so counts and shares are approximate.", "A shell's centre is the mean energy of the middle 80% of its filled states, over all its element's atoms, and its marks are the means around their 10% and 90% points. Its count includes its share of the bonds, so a formally empty shell has one too.", "Energies are from the valence-band top, and states are counted down to −12 eV, or −17 for Rb 4p, Tl 6s, Tl 6p and Se 4p. A shell may have gaps between its marks, so its centre is a mean and needn't be a level. Weight in a distant band can pull a mark far out, and the centre too.", "The shares of the highest filled and the lowest empty state are means over any states that are degenerate with them. Those within 0.3 eV can differ, since a flatter band nearby can outweigh that state.", "The rest of the states lies in shells that aren't named, such as most elements' outer s, or in no orbital, as between the atoms. Most metals' empty p shells aren't projected on, so their neighbours' counts and shares take in part of that weight.", "These states are calculated without spin–orbit coupling, which would split Rb 4p, Se 4p and Tl 6p.", "The remaining notes are on the crystal's structure and ground state.", "r²SCAN+rVV10 puts Cu's and Ag's filled d levels too high, so such a compound's gap is typically 0.6 to 1.1 eV too narrow, and can close.", "With spin–orbit coupling a gap in r²SCAN+rVV10 is usually too narrow, so it needn't be nearer the real one than the gap without."], "values": {"filled_shells": {"Rb 4p": {"electrons_per_atom": 6.0, "centre_eV": -10.94, "lower_mark_eV": -11.1, "upper_mark_eV": -10.9}, "Tl 6s": {"electrons_per_atom": 1.9, "centre_eV": -5.07, "lower_mark_eV": -6.2, "upper_mark_eV": -1.0}, "Tl 6p": {"electrons_per_atom": 1.2, "centre_eV": null, "lower_mark_eV": null, "upper_mark_eV": -0.8}, "Cu 3d": {"electrons_per_atom": 9.7, "centre_eV": -2.19, "lower_mark_eV": -3.4, "upper_mark_eV": -1.1}, "Se 4p": {"electrons_per_atom": 4.8, "centre_eV": -2.31, "lower_mark_eV": -4.5, "upper_mark_eV": -0.5}}, "shares_within_0.3_eV_of_the_valence_band_top_percent": {"Se 4p": 55, "Cu 3d": 36, "Tl 6s": 2, "Tl 6p": 1, "the rest": 5}, "shares_within_0.3_eV_of_the_conduction_band_bottom_percent": {"Tl 6p": 63, "Se 4p": 12, "Cu 3d": 7, "the rest": 18}, "shares_of_the_highest_filled_state_percent": {"Se 4p": 65, "Cu 3d": 31, "the rest": 3}, "shares_of_the_lowest_empty_state_percent": {"Tl 6p": 69, "Se 4p": 11, "Cu 3d": 9, "the rest": 11}}, "structure": {"cell": {"a": 9.271, "b": 13.309, "c": 5.244}, "sites": [["Rb", "4c", 0, 0.1583, 0.25], ["Tl", "4c", 0, 0.6389, 0.25], ["Cu", "8e", 0.2747, 0, 0], ["Se", "8g", 0.2421, 0.3619, 0.25]], "relaxed_in": "r²SCAN+rVV10", "starting_structure": "a calculated one from the Alexandria database"}, "ground_state": {"method": "r²SCAN+rVV10", "program": "our DFT code", "energy_above_hull_meV_per_atom": 57, "magnetic_order": "none"}, "notes_on_the_results": {"notes": ["Part of Tl 6p lies far down, among the s bands, which pull its lower mark down to −10.3 eV, and can pull its centre too, which comes out at −2.94 eV, so neither is given as a value.", "The highest energy at which Rb 4p holds most of the states is −10.80 eV, and the next band begins 4.45 eV above that."]}, "run_times": {"this_property": ["Our DFT code, r²SCAN+rVV10 single point with density of states (12 atoms, 96 k-points, 704-point k-mesh for the density of states): 37 s on 16 vCPUs (Intel Xeon)."]}}